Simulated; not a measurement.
{"series": "Loss of NMe2 from MEt(NMe2)3 as a radical, in the gas", "what_changes": "the central atom, M", "about": "These values are gathered from the members' own records, and the series may have further members that aren't given here. A pair of members is compared in the methods that have both. The methods disagree on it if two put it in opposite orders, each by more than any stated margin, and it's otherwise too close to tell if one is within that margin. Signs are counted likewise. A percentage is null where the mean size is within the margin. Agreement between methods doesn't show that they're right.", "quantities": [{"quantity": "the reaction's enthalpy at 298 K, in kJ/mol", "methods_and_checks": [{"for": ["TiEt(NMe2)3", "ZrEt(NMe2)3", "HfEt(NMe2)3"], "about": "Single points, in Gaussian bases, on PBE0-D3(BJ) structures, with shared vibrational and spin–orbit terms. CCSD(T) is in a triple-zeta basis, with MP2's correction to quadruple zeta. A member may never have been made. The check that follows covers only the members that are marked as within it. On 30 measured transition metals' bond enthalpies (nearly all to F, Cl or methyl, and none of them to Zr or Hf), ωB97M-V is off by a mean of 18 kJ/mol (4.8%), and passes the marks that were set beforehand."}, {"for": ["SiEt(NMe2)3"], "about": "Single points, in Gaussian bases, on PBE0-D3(BJ) structures, with shared vibrational and spin–orbit terms. CCSD(T) is in a triple-zeta basis, with MP2's correction to quadruple zeta. A member may never have been made. The check that follows covers only the members that are marked as within it. On 36 measured main-group bond enthalpies (nearly all to H, halogens or alkyls, and none of them to Ga or In), ωB97M-V is off by a mean of 10 kJ/mol (3.1%), and passes the marks that were set beforehand."}], "members": [{"member": "TiEt(NMe2)3", "note": "ωB97M-V's reaction energy is 33 kJ/mol below CCSD(T)'s 376 (both electronic), so the main value is unsure.", "ωB97M-V": 330.9, "PBE0-D3(BJ)": 327.2, "r²SCAN-D4": 334.7, "ωB97M(2)": 355.7, "CCSD(T)": 364.1}, {"member": "ZrEt(NMe2)3", "ωB97M-V": 380.8, "PBE0-D3(BJ)": 361.4, "r²SCAN-D4": 350.2, "ωB97M(2)": 384.5, "CCSD(T)": 385.5}, {"member": "HfEt(NMe2)3", "ωB97M-V": 408.2, "PBE0-D3(BJ)": 386.4, "r²SCAN-D4": 375.7, "ωB97M(2)": 413.7, "CCSD(T)": 412.8}, {"member": "SiEt(NMe2)3", "ωB97M-V": 413.9, "PBE0-D3(BJ)": 383.0, "r²SCAN-D4": 366.7, "ωB97M(2)": 413.0, "CCSD(T)": 409.1}], "agreement": {"margin": 4.0, "all methods": {"on_each_member's_sign": {"agree": 4, "disagree": 0}, "on_each_pair's_order": {"agree": 5, "disagree": 1}}, "PBE0-D3(BJ) against ωB97M-V": {"on_each_member's_sign": {"agree": 4, "disagree": 0}, "on_each_pair's_order": {"agree": 5, "disagree": 0, "too_close_to_tell": 1}, "mean_difference": -19.0, "mean_absolute_difference_as_percent_of_the_mean_size": 4.9, "mean_absolute_difference_in_changes_between_members_as_percent_of_their_mean_size": 30.4}, "r²SCAN-D4 against ωB97M-V": {"on_each_member's_sign": {"agree": 4, "disagree": 0}, "on_each_pair's_order": {"agree": 5, "disagree": 1}, "mean_difference": -26.6, "mean_absolute_difference_as_percent_of_the_mean_size": 7.4, "mean_absolute_difference_in_changes_between_members_as_percent_of_their_mean_size": 56.0}, "ωB97M(2) against ωB97M-V": {"on_each_member's_sign": {"agree": 4, "disagree": 0}, "on_each_pair's_order": {"agree": 5, "disagree": 0, "too_close_to_tell": 1}, "mean_difference": 8.28, "mean_absolute_difference_as_percent_of_the_mean_size": 2.3, "mean_absolute_difference_in_changes_between_members_as_percent_of_their_mean_size": 28.5}, "CCSD(T) against ωB97M-V": {"on_each_member's_sign": {"agree": 4, "disagree": 0}, "on_each_pair's_order": {"agree": 5, "disagree": 0, "too_close_to_tell": 1}, "mean_difference": 9.43, "mean_absolute_difference_as_percent_of_the_mean_size": 3.1, "mean_absolute_difference_in_changes_between_members_as_percent_of_their_mean_size": 41.3}}}, {"quantity": "the length of the bond that breaks, in Å", "methods_and_checks": ["Relaxed in PBE0-D3(BJ), in the DFT code. On 33 measured gas-phase bond lengths, PBE0-D3(BJ) is off by a mean of 0.009 Å (0.5%), and passes the marks that were set beforehand."], "members": [{"member": "TiEt(NMe2)3", "PBE0-D3(BJ)": 1.891}, {"member": "ZrEt(NMe2)3", "PBE0-D3(BJ)": 2.038}, {"member": "HfEt(NMe2)3", "PBE0-D3(BJ)": 2.025}, {"member": "SiEt(NMe2)3", "PBE0-D3(BJ)": 1.728}]}]}